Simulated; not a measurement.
{"material": "amorphous SiO₂/largely crystalline HfO₂ with an oxide layer of 75% Zr and 25% Gd", "family": "dipole layers between amorphous silica and largely crystalline hafnia", "design": {"dopant": "Gd", "codopant": "Zr", "share": 75}, "added_cations_1e14_per_cm2": {"Gd": 1.81, "Zr": 5.44}, "method": "Learned potentials made this structure. NEP89 quenched the two films, and PET-MAD relaxed them, and then, with every mass set to 25 u, melted the middle of the stack at 5000 K, held it at 3200 K for 4.5 ps, cooled it to 1400 K in 9 ps and then to 100 K, and relaxed it. r²SCAN in VASP at 420 eV (PAW, Γ point, dipole correction) then relaxed it for up to 12 steps, towards 0.12 eV/Å. Atoms tagged 0 stayed where the potentials put them, and those tagged 2 moved as one body. A threshold shift is the vacuum step of a blank, which is the same stack with a layer of HfO₂, less this stack's. The learned potential is poor for open 4f shells, so it melted Y in place of Gd, and only the DFT relaxation tells the two apart. There Gd is trivalent, with its 4f electrons held in the core, so their levels are left out of the gap. Our DFT code has no PAW file of Eu, Gd or Yb with 4f in the core, so VASP calculated these cells. The undoped ones are our DFT code's.", "check_against_measurements": "This method missed its check: for six elements, differences between mean shifts were 0.32 V off, where 0.25 was allowed and predicting no change gives 0.44. That supports a large change's direction, and not its size. The other quantities are unchecked. Measured with Gd alone, in other stacks: about −0.35 V from a cap of unknown dose, though +0.11 V without the gate's silicon overlayer (Caraveo-Frescas et al., Applied Physics Letters, 2012). No measured shift was compared for Zr.", "limits": "There is no silicon channel, gate metal or fixed charge, and the layer was put at the interface by hand. The potentials have no explicit long-range electrostatics. PET-MAD's energies favour large dipoles more than r²SCAN's do, so it probably exaggerates differences between layers. The slab's free faces can set its gap. The melt's height is fixed by an assumed volume for each oxide, which the added thickness mostly repeats.", "note": "This is one small glass. Its step scatters from glass to glass by 0.6 to 1.2 V, depending on the layer, so only the mean of many is a prediction. A state's shares are of its weight inside VASP's PAW spheres, and another division would give other shares.", "zero_of_the_shifts": "The blank only adds HfO₂ to HfO₂, which should shift nothing, yet its vacuum step lies 0.26 ± 0.05 V from that of the stack with no layer, for an unknown cause. So the zero of these shifts is unsure by about that much, and those from the blank were mostly more negative than the measured ones. This layer's mean shift is negative from the blank and positive from the stack with no layer, so the calculation doesn't show which way it moves a threshold.", "threshold_shift_of_all_cells_V": {"mean": -0.094, "standard_error": 0.072, "cells": 128, "mean_from_the_stack_with_no_layer": 0.171}, "r2SCAN": {"vacuum_step_hafnia_less_silica_eV": -1.36, "slab_gap_eV": 3.972, "highest_filled_state_shares": {"Si": 0.0, "O": 0.93, "Hf": 0.05, "Gd": 0.0, "Zr": 0.02}, "lowest_empty_state_shares": {"Si": 0.0, "O": 0.15, "Hf": 0.85, "Gd": 0.0, "Zr": 0.01}, "threshold_shift_V": -0.119, "largest_force_left_eV_per_angstrom": 0.242, "dopants": {"Gd": {"effective_coordination_number": 6.93, "oxygen_bond_angstrom": 2.379, "share_of_its_oxygens_on_Si": 0.58, "share_of_its_oxygens_on_Hf": 0.42}, "Zr": {"effective_coordination_number": 4.98, "oxygen_bond_angstrom": 2.055, "share_of_its_oxygens_on_Si": 0.34, "share_of_its_oxygens_on_Hf": 0.66}}, "Si_O_Si_bridges": 41, "oxygens_on_one_Si": 14, "O_O_bonds": 0}, "structure_from_the_learned_potentials": {"cell_angstrom": [10.5, 10.5, 29.0], "elements": "Si O Si O O O O O O Si O O Si O O O Si O O O Si O O O Si O O O O O Si O Si Si Si Si Si Si O O O O O Si Si O O O Si O O Si O Si Si O O Si O Si O O O O Si O O O O O Si O O Hf O O O O O O O O Hf Hf O Hf O O Hf O O O O O O O O O Hf Hf Hf Hf Hf Hf Hf O Hf O O O O O Hf Hf Hf Hf O O O Hf O O O Hf O O O Hf O O O O O Hf Hf O O O O Hf O Hf O O O Gd O O O Zr O O Zr Zr Zr O O Zr O Zr O O O O Gd O O", "tags": "00101001100001000111111100000101000011100011011011010110011001000110111021122122111211212121211222121211122111121121221122221122221212211212122111111111111111111111111", "positions_angstrom": [[4.132, 8.754, 5.868], [2.688, 8.373, 5.166], [10.411, 9.233, 12.19], [7.721, 10.191, 6.229], [9.566, 8.229, 13.17], [3.812, 10.216, 6.476], [1.936, 1.716, 5.986], [4.946, 1.091, 10.139], [2.883, 8.676, 12.489], [5.612, 3.394, 6.58], [0.353, 2.418, 8.076], [10.269, 0.332, 6.582], [8.254, 7.881, 8.404], [9.38, 2.56, 10.281], [8.756, 3.938, 7.838], [3.432, 5.638, 8.286], [9.342, 2.672, 8.67], [2.565, 1.918, 10.934], [1.374, 5.714, 12.158], [6.41, 3.066, 10.779], [3.658, 8.829, 11.095], [7.135, 5.243, 9.807], [7.487, 0.779, 11.026], [1.221, 6.179, 9.629], [0.407, 1.832, 6.538], [3.043, 1.366, 8.256], [9.001, 9.326, 8.386], [4.945, 4.82, 6.157], [0.233, 7.231, 5.488], [0.471, 8.134, 11.116], [9.237, 6.753, 5.926], [3.374, 7.446, 10.193], [8.638, 3.799, 6.212], [2.546, 6.866, 8.911], [3.883, 5.871, 6.731], [1.753, 7.31, 6.014], [0.482, 6.498, 11.04], [6.09, 1.547, 11.177], [3.013, 9.956, 10.12], [9.83, 2.774, 5.711], [2.514, 5.866, 5.836], [5.71, 3.415, 8.184], [9.036, 2.2, 12.81], [2.532, 2.364, 12.528], [7.04, 8.724, 6.01], [5.693, 1.425, 12.74], [0.816, 10.044, 13.293], [8.46, 1.379, 8.192], [5.907, 4.153, 9.698], [9.79, 0.001, 11.394], [4.424, 7.41, 6.756], [10.182, 7.636, 14.606], [5.634, 8.903, 5.206], [7.875, 6.266, 10.838], [8.941, 1.411, 11.406], [9.16, 6.843, 7.549], [8.917, 5.226, 5.498], [3.359, 1.013, 9.824], [8.106, 7.584, 9.951], [3.354, 1.25, 6.687], [6.888, 8.104, 7.532], [9.456, 5.792, 11.252], [7.098, 3.296, 5.915], [4.581, 2.198, 6.176], [8.854, 0.055, 7.342], [3.219, 1.146, 13.465], [5.181, 1.642, 15.352], [1.863, 7.658, 7.633], [9.694, 6.117, 14.829], [5.233, 8.865, 11.461], [4.805, 0.902, 13.971], [8.114, 7.74, 5.263], [9.169, 1.467, 23.78], [7.918, 2.987, 15.902], [7.804, 5.034, 20.095], [6.36, 1.464, 23.83], [9.17, 4.969, 23.777], [7.966, 8.509, 20.23], [1.43, 3.216, 22.018], [3.925, 8.465, 23.781], [2.648, 7.945, 20.184], [2.656, 5.005, 20.166], [5.853, 7.923, 13.152], [10.464, 10.214, 23.406], [0.833, 6.368, 17.319], [3.842, 3.242, 19.617], [3.92, 1.472, 23.776], [5.167, 4.838, 19.378], [7.797, 1.466, 22.307], [6.328, 4.367, 16.884], [3.961, 6.715, 21.821], [3.807, 10.391, 17.907], [9.176, 8.468, 23.78], [8.757, 4.004, 17.486], [0.087, 4.886, 19.332], [3.917, 4.969, 23.781], [6.359, 4.965, 23.831], [3.955, 3.223, 21.821], [0.225, 4.386, 16.994], [5.214, 6.716, 23.406], [4.711, 8.543, 17.29], [2.549, 4.967, 22.305], [1.376, 6.609, 19.301], [8.56, 6.839, 19.444], [4.322, 6.658, 19.8], [6.68, 3.216, 22.017], [10.467, 6.716, 23.402], [8.578, 9.93, 17.995], [9.451, 1.545, 19.904], [3.56, 2.484, 17.748], [10.32, 7.826, 19.472], [9.206, 3.215, 21.823], [6.894, 3.798, 18.696], [0.318, 2.929, 19.975], [7.797, 4.966, 22.306], [5.244, 1.294, 17.373], [9.209, 10.214, 21.822], [1.11, 4.967, 23.828], [7.63, 4.512, 14.625], [2.042, 0.938, 17.71], [1.11, 1.465, 23.834], [6.366, 8.468, 23.832], [6.683, 10.215, 22.014], [5.21, 3.216, 23.404], [7.07, 8.008, 14.814], [7.125, 1.998, 17.504], [6.685, 6.717, 22.02], [5.217, 10.214, 23.405], [1.433, 10.216, 22.018], [3.96, 10.213, 21.823], [0.836, 2.725, 17.969], [9.21, 6.718, 21.82], [4.606, 4.836, 10.389], [2.552, 8.467, 22.306], [2.546, 1.467, 22.307], [2.214, 1.972, 20.095], [5.578, 2.285, 19.362], [1.436, 6.718, 22.012], [3.097, 8.548, 16.035], [10.46, 3.215, 23.407], [5.067, 6.811, 16.186], [7.802, 8.466, 22.308], [1.117, 8.465, 23.829], [0.876, 10.314, 18.752], [4.752, 9.768, 14.131], [9.823, 4.384, 13.419], [6.056, 9.907, 16.791], [4.493, 6.503, 13.234], [1.676, 0.496, 15.772], [3.492, 5.444, 11.914], [7.892, 6.826, 17.55], [8.431, 0.952, 15.346], [2.529, 9.461, 14.343], [6.969, 6.11, 15.921], [8.032, 9.652, 16.174], [1.075, 2.686, 13.102], [9.951, 3.259, 15.359], [9.631, 9.983, 19.607], [9.739, 8.738, 15.69], [2.509, 6.47, 16.116], [1.874, 4.671, 15.752], [1.344, 7.604, 14.611], [5.475, 7.957, 19.016], [7.081, 6.665, 12.164], [10.483, 1.254, 14.476], [3.463, 3.676, 12.695], [3.181, 6.7, 18.078]]}, "structure_after_r2SCAN": {"cell_angstrom": [10.5, 10.5, 29.0], "elements": "Si O Si O O O O O O Si O O Si O O O Si O O O Si O O O Si O O O O O Si O Si Si Si Si Si Si O O O O O Si Si O O O Si O O Si O Si Si O O Si O Si O O O O Si O O O O O Si O O Hf O O O O O O O O Hf Hf O Hf O O Hf O O O O O O O O O Hf Hf Hf Hf Hf Hf Hf O Hf O O O O O Hf Hf Hf Hf O O O Hf O O O Hf O O O Hf O O O O O Hf Hf O O O O Hf O Hf O O O Gd O O O Zr O O Zr Zr Zr O O Zr O Zr O O O O Gd O O", "tags": "00101001100001000111111100000101000011100011011011010110011001000110111021122122111211212121211222121211122111121121221122221122221212211212122111111111111111111111111", "positions_angstrom": [[4.132, 8.754, 5.868], [2.688, 8.373, 5.166], [10.417, 9.185, 11.849], [7.721, 10.191, 6.229], [9.431, 8.265, 12.779], [3.812, 10.216, 6.476], [1.936, 1.716, 5.986], [5.013, 1.047, 9.981], [2.915, 8.559, 12.387], [5.612, 3.394, 6.58], [0.353, 2.418, 8.076], [10.269, 0.332, 6.582], [8.254, 7.881, 8.404], [9.394, 2.606, 10.269], [8.756, 3.938, 7.838], [3.432, 5.638, 8.286], [9.342, 2.672, 8.67], [2.617, 1.798, 10.896], [1.236, 5.562, 12.07], [6.456, 3.009, 10.756], [3.744, 8.733, 11.034], [7.048, 5.243, 9.786], [7.532, 0.693, 10.827], [1.267, 6.04, 9.572], [0.407, 1.832, 6.538], [3.043, 1.366, 8.256], [9.001, 9.326, 8.386], [4.945, 4.82, 6.157], [0.233, 7.231, 5.488], [0.504, 8.019, 10.878], [9.237, 6.753, 5.926], [3.423, 7.367, 10.162], [8.638, 3.799, 6.212], [2.546, 6.866, 8.911], [3.883, 5.871, 6.731], [1.753, 7.31, 6.014], [0.414, 6.378, 10.915], [6.146, 1.46, 11.041], [3.13, 9.866, 10.049], [9.83, 2.774, 5.711], [2.514, 5.866, 5.836], [5.71, 3.415, 8.184], [9.007, 2.002, 12.697], [2.518, 2.199, 12.488], [7.04, 8.724, 6.01], [5.716, 1.215, 12.578], [0.848, 9.928, 12.96], [8.46, 1.379, 8.192], [5.89, 4.095, 9.695], [9.874, -0.022, 11.05], [4.424, 7.41, 6.756], [9.948, 7.707, 14.25], [5.634, 8.903, 5.206], [7.784, 6.252, 10.833], [8.967, 1.333, 11.245], [9.16, 6.843, 7.549], [8.917, 5.226, 5.498], [3.415, 0.939, 9.772], [8.033, 7.578, 9.944], [3.354, 1.25, 6.687], [6.888, 8.104, 7.532], [9.379, 5.755, 11.134], [7.098, 3.296, 5.915], [4.581, 2.198, 6.176], [8.854, 0.055, 7.342], [3.249, 0.976, 13.372], [5.306, 1.547, 15.147], [1.863, 7.658, 7.633], [9.338, 6.243, 14.587], [5.285, 8.754, 11.486], [4.837, 0.743, 13.824], [8.114, 7.74, 5.263], [9.059, 1.078, 23.348], [7.663, 2.758, 15.463], [7.669, 4.673, 19.719], [6.25, 1.076, 23.399], [9.06, 4.581, 23.346], [7.907, 8.095, 19.825], [1.32, 2.827, 21.587], [3.815, 8.077, 23.35], [2.569, 7.578, 19.751], [2.51, 4.62, 19.759], [5.703, 7.767, 13.224], [10.354, 9.825, 22.975], [0.63, 6.044, 17.001], [3.735, 2.925, 19.235], [3.81, 1.083, 23.344], [5.012, 4.517, 18.951], [7.687, 1.078, 21.876], [6.275, 4.268, 16.416], [3.851, 6.326, 21.39], [3.711, 10.073, 17.505], [9.066, 8.079, 23.349], [8.579, 3.847, 17.13], [-0.1, 4.61, 19.027], [3.807, 4.581, 23.35], [6.249, 4.576, 23.4], [3.845, 2.834, 21.39], [-0.008, 4.048, 16.714], [5.104, 6.328, 22.975], [4.665, 8.243, 16.842], [2.438, 4.579, 21.874], [1.29, 6.246, 18.93], [8.584, 6.419, 19.121], [4.204, 6.331, 19.334], [6.57, 2.828, 21.586], [10.357, 6.328, 22.971], [8.527, 9.727, 17.678], [9.494, 1.164, 19.552], [3.486, 2.182, 17.386], [10.301, 7.488, 19.166], [9.096, 2.826, 21.392], [6.742, 3.608, 18.234], [0.226, 2.61, 19.624], [7.687, 4.578, 21.875], [5.187, 1.006, 17.142], [9.099, 9.826, 21.391], [1.0, 4.578, 23.397], [7.71, 4.324, 14.234], [1.984, 0.622, 17.463], [1.0, 1.077, 23.403], [6.256, 8.079, 23.401], [6.573, 9.827, 21.583], [5.099, 2.828, 22.973], [7.279, 8.029, 14.518], [7.039, 1.848, 17.194], [6.575, 6.329, 21.589], [5.107, 9.826, 22.974], [1.323, 9.828, 21.587], [3.85, 9.824, 21.392], [0.743, 2.456, 17.636], [9.1, 6.329, 21.389], [4.528, 4.65, 10.35], [2.442, 8.079, 21.875], [2.436, 1.078, 21.876], [2.126, 1.589, 19.67], [5.468, 1.984, 19.014], [1.326, 6.33, 21.581], [3.004, 8.146, 15.674], [10.35, 2.826, 22.976], [5.376, 6.887, 15.526], [7.691, 8.078, 21.876], [1.006, 8.076, 23.398], [0.838, 9.89, 18.352], [4.736, 9.624, 14.098], [9.999, 4.19, 13.301], [5.992, 9.692, 16.599], [4.292, 6.341, 13.102], [1.636, 0.275, 15.523], [3.365, 5.267, 11.812], [7.992, 6.572, 17.239], [8.115, 0.775, 14.967], [2.443, 9.347, 14.152], [7.267, 5.963, 15.487], [7.895, 9.522, 15.856], [1.031, 2.406, 13.016], [9.748, 2.907, 15.176], [9.598, 9.581, 19.238], [9.765, 8.985, 15.227], [2.114, 6.254, 15.679], [1.259, 4.567, 15.077], [1.095, 7.489, 14.29], [5.374, 7.585, 18.55], [6.961, 6.569, 12.166], [10.289, 0.902, 14.311], [3.381, 3.542, 12.722], [3.083, 6.277, 17.593]]}, "run_times": ["melt and quench of 2 cells with the learned potential PET-MAD, 64 runs (167 atoms): 2,199 to 8,080 s each on 4 vCPUs (AMD EPYC, Intel Xeon).", "r²SCAN relaxation in VASP, 128 runs (167 atoms): 835 to 5,429 s each on 16 vCPUs (AMD EPYC, Intel Xeon).", "HSE06 single point in VASP, 4 runs (167 atoms): 1,705 to 3,071 s each on 16 vCPUs (AMD EPYC, Intel Xeon)."]}